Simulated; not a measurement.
{"formula": "Ni3Cu2Al", "space_group": "P-3m1", "property": "electric field gradients and quadrupole couplings", "method": {"name": "r²SCAN", "program": "our DFT code", "known_error": "In our tests on 74 crystals, none a known magnet or with a U, 83 quadrupole couplings lay typically 10% from the measured ones, but small ones can be far off, and in four salts with nearly degenerate d orbitals Fe's Mössbauer splittings were mostly 1.6 to 3 times too large."}, "notes": ["The gradients are for atoms at rest. Vzz is the tensor's principal value of largest size. A coupling is the size of eQVzz/h, for the isotope's tabulated quadrupole moment Q (Stone, IAEA, INDC(NDS)-0833, 2021). A site's number counts its element's sites in the structure's order.", "The gradient at Ni is less sure than the known error says. In our repeats of gradients over 0.3 × 10²¹ V/m² that passed our other checks, our DFT code's and VASP's sizes differed by over a quarter at 17 of 48 sites of Ni and 12 of 44 of Ir, against 4% of all others.", "The gradients are those of the magnetic state, whose order, uneven filling of the orbitals or slight distortion can give a site a gradient or an asymmetry that the structure's symmetry forbids. Where it makes a site's atoms differ, the largest is given. An NQR line leaves out the hyperfine field of that order, which would split it."], "caution": "Some of these results are doubtful; see the notes after them.", "values": {"sites": {"Ni": {"Vzz_1e21_V_per_m2": -1.66, "asymmetry": 0.97, "isotope": "61Ni", "quadrupole_coupling_size_MHz": 6.51, "highest_NQR_line_MHz": 3.73}, "Cu1": {"Vzz_1e21_V_per_m2": -0.96, "asymmetry": 0.0, "Vzz_axis": "along c", "isotope": "63Cu", "quadrupole_coupling_size_MHz": 5.13, "highest_NQR_line_MHz": 2.57}, "Cu2": {"Vzz_1e21_V_per_m2": 3.08, "asymmetry": 0.52, "Vzz_axis": "at 50° to its shortest bond (to Cu)", "isotope": "63Cu", "quadrupole_coupling_size_MHz": 16.4, "highest_NQR_line_MHz": 8.54}, "Al": {"Vzz_1e21_V_per_m2": 0.45, "asymmetry": 0.0, "isotope": "27Al", "quadrupole_coupling_size_MHz": 1.61, "highest_NQR_line_MHz": 0.482}}}, "structure": {"cell": {"a": 5.002, "c": 6.169}, "sites": [["Ni", "6i", 0.1649, 0.8351, 0.333], ["Cu", "1a", 0, 0, 0], ["Cu", "3e", 0.5, 0, 0], ["Al", "2d", "1/3", "2/3", 0.6513]], "relaxed_in": "r²SCAN", "starting_structure": "a calculated one from the Alexandria database"}, "ground_state": {"method": "r²SCAN", "program": "our DFT code", "energy_above_hull_meV_per_atom": 48, "magnetic_order": "ferromagnetic", "kind_of_order_is_decided_in_this_method": false}, "notes_on_the_results": {"notes": ["By Löwdin's projections, Cu1's d orbitals hold 9.76 electrons, and dxy + dx²−y² − (dxz + dyz)/2 − dz² is +0.01, with z along the axis of Vzz; Cu2's d orbitals hold 9.75 electrons, and dxy + dx²−y² − (dxz + dyz)/2 − dz² is +0.02, with z along the axis of Vzz. These counts move charge from anions to cations, so they compare only between sites with like neighbours, and to about 0.03 electron. A positive imbalance makes Vzz more positive, but uneven p orbitals, which aren't counted, often outweigh it.", "At Ni and Al, a coarser mesh of k-points may change the gradient by up to a quarter, or by 0.04 × 10²¹ V/m² where it is small.", "Where the asymmetry is near 1, Vzz's sign and axis say little.", "The remaining notes are on the crystal's structure and ground state.", "The magnetic order is undecided, since the lowest states are too close to rank with confidence. DFT often gives a metal weak moments that the real one lacks, so this one's may not be real."]}, "run_times": {"this_property": ["Our DFT code, r²SCAN single point with electric field gradients, 2 runs (12 atoms, spin-polarised): 18 s (800 k-points) and 76 s (1,764 k-points) on 16 vCPUs (AMD EPYC).", "Our DFT code, r²SCAN single point (12 atoms, 800 k-points, spin-polarised): 30 s on 16 vCPUs (AMD EPYC).", "Together these used 33 vCPU-minutes."]}}